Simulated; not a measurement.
{"formula": "Rh2GeSi", "space_group": "P2_1/m", "property": "plasma frequency and Fermi velocity", "method": {"name": "r²SCAN", "program": "The DFT code and BoltzTraP2 26.3.1", "known_error": "In our tests on 28 metals, its plasma frequencies missed the measured ones by 13% in the median and were mostly too high, most of all in the magnets Fe and FeSn, at 1.7 and 2.6 times the measured."}, "notes": ["BoltzTraP2 interpolated the bands from 3510 irreducible k-points. The sums over the Fermi surface are at 300 K, without spin–orbit coupling. The plasma frequency is Drude's, unscreened. All electrons are taken to have one mean free path λ, which isn't calculated. Correlations that make electrons heavier are left out."], "values": {"plasma_frequency_eV": 3.08, "rms_fermi_velocity_1e5_m_per_s": 3.59, "resistivity_times_mean_free_path_1e-16_ohm_m2": 20.2, "lowest_plasma_frequency_eV": 1.6, "highest_plasma_frequency_eV": 4.39, "resistivity_times_mean_free_path_along_best_axis_1e-16_ohm_m2": 10.7, "resistivity_times_mean_free_path_along_worst_axis_1e-16_ohm_m2": 59.6}, "structure": {"cell": {"a": 5.598, "b": 3.181, "c": 6.45, "beta": 90.29}, "sites": [["Rh", "2e", 0.0011, 0.25, 0.2142], ["Rh", "2e", 0.5043, 0.25, 0.3068], ["Ge", "2e", 0.6897, 0.25, 0.9402], ["Si", "2e", 0.1869, 0.25, 0.5593]], "relaxed_in": "r²SCAN", "starting_structure": "a calculated one from the Open Quantum Materials Database"}, "ground_state": {"method": "r²SCAN", "program": "dft", "energy_above_hull_meV_per_atom": 6, "magnetic_order": "none"}, "notes_on_the_results": {"notes": ["The plasma frequency is 4.39 eV along b, 2.60 at 8° from the normal to the ab plane and 1.60 at 8° from a, with a root mean square of 3.08. On their own k-mesh, these sums have 0.41 states per eV and atom at the Fermi level.", "The resistivity times λ is 10.7 × 10⁻¹⁶ Ω m² along b, 26.0 at 4° from the normal to the ab plane and 59.6 at 4° from a, with a harmonic mean of 20.2.", "The remaining notes are on the crystal's structure and ground state.", "The crystal lies 6 meV per atom above another structure of this formula, one from OQMD in space group P2_1/c."]}, "run_times": {"this_property": ["r²SCAN single point with band energies, 9 runs (8 atoms, 378 k-points): from 9 s (bands at 171 k-points) to 21 s (bands at 1,170 k-points) on 16 vCPUs (AMD EPYC), summing to 2.2 min.", "BoltzTraP2, band interpolation and Boltzmann transport, 3 runs (8 atoms, 6 bands): from 4 s (171 irreducible k-points) to 10 s (1,280 irreducible k-points) on 4 vCPUs (AMD EPYC), summing to 18 s.", "BoltzTraP2, band interpolation and Boltzmann transport (8 atoms, 6 bands, 3,510 irreducible k-points): 27 s on 32 vCPUs (AMD EPYC).", "Together these used 51 vCPU-minutes."]}}